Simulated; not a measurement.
{"formula": "Li4DyY3S8", "space_group": "R-3m", "property": "electric field gradients and quadrupole couplings", "method": {"name": "r²SCAN", "program": "our DFT code", "known_error": "In our tests on 74 crystals, 83 quadrupole couplings of various elements lay typically 10% from the measured ones, and within 25% four times in five, though small ones can be far off."}, "notes": ["The gradients are for atoms at rest. Vzz is the tensor's principal value of largest size. A coupling is the size of eQVzz/h, for the isotope's tabulated quadrupole moment Q (Stone, IAEA, INDC(NDS)-0833, 2021). A site's number counts its element's sites in the structure's order.", "Any hyperfine field from the 4f moments of Dy is left out.", "The remaining notes are on the crystal's structure and ground state.", "Dy is calculated as trivalent, with its 4f electrons held in the core, so their moment and levels are left out. Its PAW file is pslibrary's, regenerated with an added f projector that was set by agreement with VASP.", "The gap in r²SCAN is usually too narrow, but the 4f levels that are left out, above all Pr's and Tb's, can really lie inside a wide gap, and make the real one narrower still."], "values": {"sites": {"Li1": {"Vzz_1e21_V_per_m2": 0.023, "asymmetry": 0.0, "Vzz_axis": "along c", "isotope": "7Li", "quadrupole_coupling_size_MHz": 0.023, "highest_NQR_line_MHz": 0.011}, "Li2": {"Vzz_1e21_V_per_m2": 0.024, "asymmetry": 0.01, "Vzz_axis": "along c", "isotope": "7Li", "quadrupole_coupling_size_MHz": 0.023, "highest_NQR_line_MHz": 0.012}, "Dy": {"Vzz_1e21_V_per_m2": null}, "Y": {"Vzz_1e21_V_per_m2": 1.02, "asymmetry": 0.02}, "S1": {"Vzz_1e21_V_per_m2": -0.27, "asymmetry": 0.0, "isotope": "33S", "quadrupole_coupling_size_MHz": 0.454, "highest_NQR_line_MHz": 0.227}, "S2": {"Vzz_1e21_V_per_m2": -0.3, "asymmetry": 0.24, "isotope": "33S", "quadrupole_coupling_size_MHz": 0.512, "highest_NQR_line_MHz": 0.258}}}, "structure": {"cell": {"a": 7.815, "c": 18.521}, "sites": [["Li", "3a", 0, 0, 0], ["Li", "9e", 0.5, 0, 0], ["Dy", "3b", 0, 0, 0.5], ["Y", "9d", 0.5, 0, 0.5], ["S", "6c", 0, 0, 0.2499], ["S", "18h", 0.1665, 0.8335, 0.5832]], "relaxed_in": "r²SCAN", "starting_structure": "a calculated one from the Alexandria database"}, "ground_state": {"method": "r²SCAN", "program": "our DFT code", "energy_above_hull_meV_per_atom": 0, "magnetic_order_without_4f_moments": "none"}, "notes_on_the_results": {"notes": ["In 10²¹ V/m², Vzz comes out as +2.07 (asymmetry 0.00) at Dy. That isn't given as a value, since the 4f electrons are frozen as a round shell, which leaves out their own gradient."]}, "run_times": {"this_property": ["Our DFT code, r²SCAN single point with electric field gradients (16 atoms, 5×5×5 k-mesh): 15 s on 4 vCPUs (Intel Xeon)."]}}